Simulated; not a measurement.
{"formula": "Ca2Cr2O5", "space_group": "Ima2", "property": "phonon spectrum", "method": {"name": "harmonic phonons by finite displacements in r²SCAN+U", "program": "The DFT code for the forces and phonopy 4.13 for the interpolation, with our own scripts for the force constants and sums", "known_error": "In our tests of r²SCAN on magnetic insulators, mostly with a U, the highest optical frequency at Γ, without any longitudinal shift, was typically 1% from the measured one and at worst 35% (17 crystals), and the entropy, which lacks the spins' part, up to 22% too low (4)."}, "notes": ["The force constants are from frozen waves at 5 distinct wavevectors, on a superlattice that is at least 10 Å across.", "The LO–TO splitting is from Born charges and ε∞ found by perturbation theory with PBEsol+U, on the crystal as relaxed in PBEsol+U, with a U of 2.8 eV on Cr, so the longitudinal modes and the highest frequency are less sure than the rest.", "The sums over the modes are given whether or not the crystal survives to each temperature, and leave out anharmonicity, thermal expansion and the spins' part.", "An instability between the calculated wavevectors could be missed, as could a weak one to a uniform strain.", "The Debye temperature is that of a Debye spectrum with the same mean frequency, and can lie far from the usual one, which rests on the sound waves.", "The dispersion's lines are in the reciprocal axes of the conventional cell, and run from Γ up to the wave that doubles the primitive cell. A point with * is interpolated, which is least sure for the lowest branches, and can make a real mode imaginary. At ζ = 0 the longitudinal modes have their shift for that direction.", "Wavevectors q are in the reciprocal axes of the conventional cell. After ≡ comes the shortest equivalent one.", "The remaining notes are on the crystal's structure and ground state.", "In our tests on oxides, the gap in r²SCAN with a U missed measured ones by 0.5 eV on average, and was about as often too wide as too narrow.", "r²SCAN+U can choose the wrong magnetic order, or give one to a crystal that really has none."], "structure": {"cell": {"a": 14.945, "b": 5.521, "c": 5.341}, "sites": [["Ca", "8c", 0.1039, 0.0213, 0], ["Cr", "4a", 0, 0, 0.4953], ["Cr", "4b", 0.25, 0.5663, 0.0489], ["O", "4b", 0.25, 0.6197, 0.4026], ["O", "8c", 0.013, 0.7483, 0.2466], ["O", "8c", 0.1357, 0.0576, 0.4855]], "relaxed_in": "r²SCAN+U (U = 1 eV on Cr)", "starting_structure": "a calculated one from the Materials Project"}, "values": {"has_imaginary_modes": false, "highest_frequency_cm-1": 801, "optical_frequencies_at_gamma_cm-1": [70, 98, 133, 156, 157, 165, 165, 173, 183, 197, 203, 211, 215, 223, 230, 235, 239, 240, 250, 270, 272, 283, 292, 300, 311, 319, 321, 323, 335, 343, 364, 375, 376, 407, 407, 408, 411, 450, 465, 468, 486, 583, 604, 606, 622, 639, 654, 670, 670, 679, 800], "frequencies_at_zone_boundary_cm-1": {"q = (0, 0, 1) ≡ (1, 0, 0)": [65, 66, 76, 86, 109, 109, 149, 152, 159, 167, 169, 177, 178, 190, 194, 208, 214, 215, 237, 239, 240, 259, 269, 272, 285, 304, 313, 323, 324, 325, 336, 354, 358, 365, 371, 376, 403, 407, 408, 451, 460, 470, 482, 490, 559, 612, 622, 638, 654, 666, 670, 685, 716, 798], "q = (1/2, 0, 1/2)": [84, 84, 124, 124, 137, 137, 149, 149, 170, 170, 178, 178, 194, 194, 211, 211, 229, 229, 247, 247, 264, 264, 273, 273, 287, 287, 312, 312, 323, 323, 342, 342, 357, 357, 374, 374, 400, 400, 420, 420, 450, 450, 475, 475, 591, 591, 618, 618, 669, 669, 683, 683, 785, 785], "q = (1/2, 1/2, 0)": [92, 94, 107, 111, 123, 125, 126, 139, 158, 166, 170, 182, 192, 199, 202, 204, 219, 226, 235, 249, 254, 262, 277, 280, 293, 294, 302, 309, 326, 328, 332, 345, 348, 348, 372, 381, 395, 397, 421, 423, 428, 474, 481, 497, 576, 611, 622, 627, 663, 663, 673, 681, 790, 791], "q = (0, 1/2, 1/2)": [113, 115, 118, 131, 135, 140, 149, 154, 156, 163, 164, 170, 174, 185, 190, 196, 223, 230, 236, 246, 264, 273, 274, 293, 295, 311, 312, 326, 332, 340, 340, 342, 344, 347, 351, 360, 380, 391, 404, 415, 466, 484, 497, 509, 583, 604, 615, 622, 642, 642, 680, 684, 765, 767]}, "dispersion_cm-1": {"(ζ, 0, 0)": {"ζ = 0": [0, 0, 0, 70, 98, 133, 156, 157, 165, 165, 173, 183, 197, 205, 212, 215, 223, 232, 235, 239, 240, 250, 270, 272, 283, 292, 300, 311, 321, 323, 324, 335, 364, 375, 376, 387, 407, 408, 411, 450, 457, 465, 476, 486, 583, 604, 622, 639, 654, 670, 670, 679, 712, 800], "ζ = 1/2*": [38, 41, 74, 86, 89, 125, 138, 158, 159, 165, 172, 176, 187, 201, 212, 213, 219, 231, 236, 238, 247, 249, 254, 271, 292, 295, 306, 317, 321, 326, 332, 343, 360, 368, 375, 386, 405, 406, 409, 451, 462, 465, 479, 488, 570, 609, 622, 638, 654, 668, 670, 682, 714, 799], "ζ = 1": [65, 66, 76, 86, 109, 109, 149, 152, 159, 167, 169, 177, 178, 190, 194, 208, 214, 215, 237, 239, 240, 259, 269, 272, 285, 304, 313, 323, 324, 325, 336, 354, 358, 365, 371, 376, 403, 407, 408, 451, 460, 470, 482, 490, 559, 612, 622, 638, 654, 666, 670, 685, 716, 798]}, "(0, ζ, 0)": {"ζ = 0": [0, 0, 0, 70, 98, 133, 156, 157, 165, 165, 173, 183, 197, 203, 211, 216, 223, 230, 235, 240, 250, 262, 270, 283, 287, 296, 300, 311, 319, 321, 323, 335, 343, 364, 375, 376, 407, 408, 411, 444, 450, 468, 475, 486, 583, 606, 620, 622, 639, 669, 670, 679, 760, 800], "ζ = 1/2*": [91, 95, 101, 109, 124, 127, 128, 140, 150, 168, 168, 186, 189, 198, 209, 209, 223, 225, 232, 243, 264, 268, 268, 275, 280, 298, 298, 325, 325, 325, 336, 340, 344, 353, 369, 383, 394, 398, 420, 421, 429, 472, 484, 496, 575, 612, 622, 627, 662, 664, 669, 685, 788, 793], "ζ = 1": [65, 66, 76, 86, 109, 109, 149, 152, 159, 167, 169, 177, 178, 190, 194, 208, 214, 215, 237, 239, 240, 259, 269, 272, 285, 304, 313, 323, 324, 325, 336, 354, 358, 365, 371, 376, 403, 407, 408, 451, 460, 470, 482, 490, 559, 612, 622, 638, 654, 666, 670, 685, 716, 798]}, "(0, 0, ζ)": {"ζ = 0": [0, 0, 0, 70, 98, 146, 156, 165, 165, 166, 173, 183, 203, 211, 215, 223, 228, 230, 239, 240, 245, 250, 270, 272, 283, 292, 304, 311, 319, 321, 323, 335, 343, 364, 375, 390, 407, 407, 411, 431, 450, 465, 468, 486, 583, 604, 606, 626, 654, 670, 670, 679, 747, 800], "ζ = 1/2*": [78, 85, 123, 132, 133, 140, 143, 148, 158, 168, 186, 187, 192, 197, 218, 220, 228, 229, 235, 240, 262, 264, 267, 285, 286, 298, 300, 313, 319, 331, 338, 344, 354, 356, 372, 385, 387, 405, 418, 422, 442, 463, 464, 479, 583, 601, 613, 622, 669, 669, 678, 688, 784, 786], "ζ = 1": [65, 66, 76, 86, 109, 109, 149, 152, 159, 167, 169, 177, 178, 190, 194, 208, 214, 215, 237, 239, 240, 259, 269, 272, 285, 304, 313, 323, 324, 325, 336, 354, 358, 365, 371, 376, 403, 407, 408, 451, 460, 470, 482, 490, 559, 612, 622, 638, 654, 666, 670, 685, 716, 798]}}, "density_of_states": {"bin_width_cm-1": 50, "percent_of_modes": [0, 4, 9, 13, 12, 10, 12, 9, 7, 5, 1, 2, 6, 7, 0, 3, 0]}, "mean_frequency_cm-1": 344, "mean_frequency_by_element_cm-1": {"Ca": 210, "Cr": 311, "O": 411}, "debye_temperature_of_the_mean_frequency_K": 660, "widest_gap_cm-1": 47, "branch_groups": [{"branches": 44, "range_cm-1": [0, 512], "kinetic_energy_percent": {"O": 48, "Ca": 27, "Cr": 25}}, {"branches": 8, "range_cm-1": [559, 691], "kinetic_energy_percent": {"O": 87, "Cr": 13}}, {"branches": 2, "range_cm-1": [712, 801], "kinetic_energy_percent": {"O": 91}}], "zero_point_energy_meV_per_atom": 64.0, "vibrational_free_energy_meV_per_atom": {"50 K": 64, "100 K": 63, "200 K": 54, "298 K": 38, "600 K": -48, "1000 K": -219}, "vibrational_entropy_J_per_K_mol_atoms": {"50 K": 0.8, "100 K": 4.2, "200 K": 12.3, "298 K": 19.3, "600 K": 34.5, "1000 K": 46.7}, "isochoric_heat_capacity_J_per_K_mol_atoms": {"50 K": 2.3, "100 K": 7.8, "200 K": 15.7, "298 K": 19.5, "600 K": 23.3, "1000 K": 24.3}, "isochoric_specific_heat_at_298_K_J_per_g_K": 0.664, "mean_on_site_force_constant_N_per_m": {"Ca": 120, "Cr": 376, "O": 194}, "rms_displacement_along_one_axis_at_298_K_Å": {"Ca": 0.083, "Cr": 0.065, "O": 0.09}, "rms_displacement_along_one_axis_at_0_K_Å": {"Ca": 0.048, "Cr": 0.038, "O": 0.059}, "rms_displacement_by_axis_at_298_K_Å": {"Ca": {"a": 0.073, "b": 0.08, "c": 0.096}, "Cr": {"a": 0.066, "b": 0.063, "c": 0.066}, "O": {"a": 0.088, "b": 0.082, "c": 0.1}}}, "ground_state": {"method": "r²SCAN+U", "program": "dft", "energy_above_hull_meV_per_atom": 157, "magnetic_order": "antiferromagnetic"}, "notes_on_the_results": {"notes": ["The optical frequencies at Γ are without the shift of the longitudinal modes, which takes none above the highest.", "The zone's boundary is listed only where a wave doubles the cell. The softest mode there has 44% of its kinetic energy on Ca, 29% on Cr and 27% on O, and moves the atoms mostly along c.", "The forces are those of its calculated antiferromagnetic order at 0 K."]}, "run_times": {"this_property": ["r²SCAN+U single point, 130 runs (spin-polarised): from 31 s (36 atoms, 64 k-points) to 5.1 min (72 atoms, 32 k-points) on 16 vCPUs, summing to 5.1 h.", "PBEsol+U single point, 2 runs (36 atoms, 24 k-points, spin-polarised): 28 to 34 s each on 4 vCPUs (Intel Xeon).", "PBEsol+U single point, 2 runs (36 atoms, spin-polarised): 40 s (100 k-points) and 83 s (96 k-points) on 16 vCPUs (Intel Xeon).", "PBEsol+U search for the lowest filling of the orbitals (36 atoms, 9 k-points, spin-polarised, light settings): 2.3 min on 4 vCPUs (Intel Xeon).", "PBEsol+U relaxation (36 atoms, 50 k-points, spin-polarised, 6 steps): 71 s on 16 vCPUs (Intel Xeon).", "PBEsol+U single point with band energies, 2 runs (36 atoms, 100 k-points, spin-polarised): 70 s (bands at 34 k-points) and 3.4 min (bands at 91 k-points) on 16 vCPUs (Intel Xeon).", "PBEsol+U DFPT permittivity and Born charges with their ground state (36 atoms, 60 k-points, further k-points of its own for the field's response, spin-polarised): 4.4 min on 16 vCPUs (Intel Xeon).", "phonopy, phonon spectrum and thermal properties from given force constants (18 atoms): 22 s on 4 vCPUs (Intel Xeon).", "phonopy, phonon density of states from given force constants (18 atoms): 10 s on 4 vCPUs (Intel Xeon).", "phonopy, phonon dispersion from given force constants (18 atoms): 2 s on 4 vCPUs (Intel Xeon).", "Together these used 85 vCPU-hours."]}}